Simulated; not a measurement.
{"formula": "Eu2PBr", "space_group": "R-3m", "property": "magnetic ground state among collinear orders", "method": {"name": "r²SCAN+rVV10", "program": "dft", "known_error": "On compounds whose moments are Eu's in our tests, it told rightly whether a magnet has a net moment or is an antiferromagnet in 40 of 65, gave a net moment to 25 of the 51 antiferromagnets, and gave moments to all 6 that have no magnetic order. Its competing phases and elements may have used one too. Put on one zero, their energies agreed within 0.13 meV per atom in nine of ten, but about one magnetic run in fifty ended in another state."}, "notes": ["The moments are spins alone, and a site's is that within a sphere whose radius is about 0.4 of its atom's shortest bond.", "The polarisation is averaged over about 0.1 eV.", "r²SCAN can make the volume of a compound of divalent Eu 5% too small."], "caution": "Some of these results are doubtful; see the notes after them.", "structure": {"cell": {"a": 4.286, "c": 21.364}, "sites": [["Eu", "6c", 0, 0, 0.2614], ["P", "3a", 0, 0, 0], ["Br", "3b", 0, 0, 0.5]], "relaxed_in": "r²SCAN+rVV10", "starting_structure": "a measured one from the Crystallography Open Database"}, "values": {"magnetic_order": "ferromagnetic", "kind_of_order_is_decided_in_this_method": true, "net_moment_μB_per_formula_unit": 14.0, "magnetisation_T": 1.44, "site_moments_μB": {"Eu": 6.8, "P": -0.12}, "spin_polarisation_at_fermi_level_percent": 96, "list_of_orders": [{"order": "parallel spins", "energy_meV_per_magnetic_atom": 0}, {"order": "spins opposed in none of the Eu–Eu pairs at 3.95 Å, all at 4.74 Å and all at 6.39 Å", "energy_meV_per_magnetic_atom": 5.1}, {"order": "spins opposed in 1/6 of the Eu–Eu pairs at 3.95 Å, 1/6 at 4.74 Å and half at 6.39 Å", "energy_meV_per_magnetic_atom": 11.7}, {"order": "spins opposed in all of the Eu–Eu pairs at 3.95 Å, none at 4.74 Å and none at 6.39 Å", "energy_meV_per_magnetic_atom": 13.6}]}, "ground_state": {"method": "r²SCAN+rVV10", "program": "dft", "energy_above_hull_meV_per_atom": 0}, "notes_on_the_results": {"notes": ["By their coarse meshes of k-points, the list's energies can be several meV off.", "Its volume ends 7% smaller than in the measured structure from which it began, which is beyond the usual error.", "The pairs that Br bridges at over 140° are Eu–Br–Eu at 6.39 Å (180°).", "This is the lowest state found from nine collinear starts. The list's distances and energies, per Eu, are from rougher runs with fewer k-points, on the structure relaxed from parallel spins. With the full k-points, and relaxed only where that promised a gain, the best other state lies 5.0 meV per Eu higher. The list leaves out further states, from +17.8 up.", "The minority spin has a gap of 1.71 eV, with the Fermi level within 0.05 eV of its upper edge. r²SCAN puts europium's filled 4f states too high, which often closes a gap, and then makes its magnetic order and spin polarisation unreliable. In that functional the crystal's electrons nearly fill whole bands, so the real one may well be a semiconductor.", "r²SCAN+rVV10 can choose the wrong magnetic order in a metal."]}}